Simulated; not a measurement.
{"formula": "C8H8O4F2", "space_group": "P-1", "property": "Bader charges", "method": {"name": "r²SCAN+rVV10, with Bader's analysis of the density", "program": "our DFT code", "known_error": "In our tests on over 100 crystals, our DFT code's and VASP's mean charges of an element differed by 0.01 e in the median, and by about 0.3 e at most, in perchlorates, where our DFT code's match a calculation with all the electrons."}, "notes": ["Sites are numbered by element in the order of the structure's list, and are given only where an element's atoms differ by 0.05 e or more.", "A Bader charge is not an oxidation state: in a salt it's usually smaller, and in an alloy it also counts how the atoms share the space.", "Our own script averages the atoms' charges, and gives any maximum of the density on a bond between two like atoms of a non-metal or metalloid to those atoms.", "The remaining notes are on the crystal's structure and ground state.", "In a crystal of molecules, the gap in r²SCAN+rVV10 was typically 35 to 45% narrower than by G₀W₀ in our tests."], "values": {"mean_charges_e": {"C": 0.66, "H": 0.1, "O": -1.18, "F": -0.68}, "charges_of_unlike_sites_e": {"C1": 0.08, "C2": 0.38, "C3": 0.49, "C4": 1.69, "H1": 0.08, "H2": 0.16, "H3": 0.08, "H4": 0.09, "O1": -1.22, "O2": -1.14}, "mean_basin_volumes_Å3": {"C": 8.1, "H": 5.5, "O": 14.8, "F": 13.9}}, "structure": {"cell": {"a": 5.5, "b": 6.356, "c": 6.176, "alpha": 104.88, "beta": 106.74, "gamma": 95.74}, "sites": [["C", "2i", 0.0589, 0.4128, 0.033], ["C", "2i", 0.167, 0.8261, 0.5889], ["C", "2i", 0.3103, 0.4423, 0.1581], ["C", "2i", 0.439, 0.2651, 0.2257], ["H", "2i", -0.0281, 0.7353, 0.4873], ["H", "2i", 0.0542, 0.7524, 0.0186], ["H", "2i", 0.1686, 0.953, 0.7463], ["H", "2i", 0.2546, 0.9001, 0.4818], ["O", "2i", 0.3262, 0.0771, 0.1815], ["O", "2i", 0.309, 0.6621, 0.6602], ["F", "2i", 0.4647, 0.6416, 0.2283]], "relaxed_in": "r²SCAN+rVV10", "starting_structure": "a measured one from the Crystallography Open Database"}, "ground_state": {"method": "r²SCAN+rVV10", "program": "our DFT code", "energy_above_hull_meV_per_atom": 305, "magnetic_order": "none"}, "notes_on_the_results": {"notes": ["The remaining notes are on the crystal's structure and ground state.", "Its volume ends 10% smaller and its cell's c ends 6% shorter than in the measured structure from which it began. The calculation leaves out thermal and zero-point expansion."]}, "run_times": {"this_property": ["Our DFT code, r²SCAN+rVV10 single point with Bader charges (22 atoms, 210 k-points): 13 s on 16 vCPUs (AMD EPYC)."]}}